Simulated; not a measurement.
{"film": "amorphous In–Ga–Zn oxide (In:Ga:Zn = 1:2:1)", "defect": "one or two trapped holes", "series": "Trapped holes in amorphous In–Ga–Zn oxide (In:Ga:Zn = 1:2:1), from site to site", "method": "Plane-wave PAW DFT in our DFT code, at the one k-point (¼, ¼, ¼) and at the film's own fixed lattice. r²SCAN found the structures, with the middle of a smooth cutoff at 330 eV in the searches and then at 540 eV. HSE06, DD-PBE0 and HISS are single points at those structures, at 510 eV. DD-PBE0 has 1/ε∞ = 0.287 of exact exchange, by the film's calculated ε∞, and HISS is a double range-separated hybrid. An even number of electrons was relaxed without spin, and then tested for a lower magnetic state in r²SCAN, but not in the hybrids. \"HSE06, relaxed\" is no single point, but has each structure converged again in HSE06. At each charge DFT relaxed starting structures about the site. Where a first round of those gave a form of the wanted sort, with an even number of electrons, a learned potential proposed more. The lowest form of that sort was taken, which needn't be the lowest in the cell. Where hops were searched, it then settled, step by step, into any lower minimum that it reaches with its charge kept, either over less than 0.2 eV or, if that minimum is no hop away, by a way no higher than its lowest hop. The film wasn't annealed about it. No atom comes or goes, and charge 0 is the perfect film. At +2 two O are bonded, as a peroxide. The first starts lay within about 3.5 Å of the chosen O, and were followed wherever they relaxed to. At +1 one hole is trapped, within 4.2 Å of the chosen O, and may lie on other atoms. A single hole counts as trapped if two atoms have at least 0.45 of its spin in r²SCAN, by Hirshfeld's moments. r²SCAN tends to spread a hole, and to distort the film too little about it. It may find none where a hybrid would, and the hybrids' single points may bind one too weakly. That, or a missed form, would make the correlation energy U too low. So a hole was also relaxed in HSE06 directly, with the metals pushed back from one O near the defect, and the spin set there. It began from r²SCAN's lowest minimum, or from the form with no hole, and r²SCAN's starts may include its result. In \"HSE06, relaxed\", levels and comparisons between sites take the lower of the two forms, unless that hole went over 4.2 Å away. Where it's over 0.1 eV the lower, those comparisons leave out the other methods' values that involve this charge, as a film's means always do. They leave out those values in every method where HSE06's hole didn't stay at the defect, and r²SCAN's lies over 0.2 eV above one that spread or went elsewhere. A formation energy has the Fermi level at the same method's conduction edge and has Kumagai and Oba's correction for a charge's images. A level (q/q′) is the Fermi level at which those charges' lowest forms tie. Unless they say otherwise, levels are counted from the same method's conduction edge in the perfect cell, with its atoms at rest, so a positive one is in the band. The valence edge is that cell's highest filled level, and a level under it means that the holes would rather be in the band. Two charges' forms may lie at different places, and what is calculated from both then includes the energy of that move. The edges are from a 2×2×2 mesh through Γ. Electrons that spread over more than a quarter of the atoms are the band's, and give no value. Atoms' charges and spins, lengths and harmonic wavenumbers are r²SCAN's, the last with all but the defect's own atoms held. A free energy adds the ideal gases, those atoms' modes and an O₂'s spin states, less the chosen O's three modes for each O of the film that those atoms include or replace, and no other change in the film's vibrations or edges. To see whether the glass itself had relaxed, each of r²SCAN's forms was undone and relaxed, which can miss a gain. A form one hop away wasn't, and may include one. It's the end of a hop that was recorded, and others may end lower. In, Ga and Zn count as bonded to O, F or N within 2.65, 2.35 and 2.5 Å, and to Cl within 0.35 more. Two anions are bonded within 2.1 Å, or 2.3 with Cl. A metal's count of O leaves out an added O₂. Its bond to O is broken or made if it passes that length by 0.15 Å on both sides. Coordinates are in Å from the middle of the defect's anions, or from the O that has most of a lone hole, as are a form's distances to the chosen site and to other forms. The film's change leaves out any atom that is added or taken out, with its bonds.", "film's_making": "The film is modelled by 8 cubic, periodic and stoichiometric cells of 171 atoms, with no surface and no hydrogen of their own. A learned potential cooled each from a melt, at 10 K/ps from 1,900 to 700 K, at no pressure. r²SCAN relaxed the cells to zero pressure, though a cube keeps a shear stress of about 1 GPa, and aged them: it put a vacancy (neutral, and +2) or a proton at each O, or a hydride beside each metal atom, relaxed, undid that and relaxed again, and kept any form that was over 0.04 eV lower with no O–O or metal–metal bond. A wider search can still find lower ones. A sputtered or ALD film isn't made so, and its structure may differ.", "known_errors": "At 30 sites of ten such defects in three compositions, r²SCAN's search was repeated with up to twice the starts and other random shakes. Of their 55 forms, 51 kept their energy within 0.05 eV. The other four differed by 0.3 to 0.5 eV (20 to 35% of r²SCAN's mean gap), two each way, so a search can miss a lower form. In cells four times as large, relaxed again in r²SCAN at the lower cutoff and with no new search, 55 formation energies moved by 0.13 eV, and 39 levels by 0.12 (root mean squares; both about 9% of that gap). Those of charged added O, of two holes and of two trapped electrons moved by up to 0.5. One lone hole spread further there. At the same structures, 16 r²SCAN levels differed in VASP by 0.04 eV, and 47 formation energies by 0.08 (root mean squares; 3 and 6% of that gap). From each method's conduction edge, 27 two-electron levels of added O, and of N, F or Cl in an O's place, lay on average 0.60 eV higher in r²SCAN than in the RPA with G₀W₀'s edge, and 0.42 higher in HSE06 (20 and 14% of G₀W₀'s gap). DD-PBE0's and HISS's differed from the RPA's by 2 and 4% of it (root mean squares).", "lab_check": "No energy or level of this defect in an amorphous film was compared with a measurement, so those and their trends with composition are unchecked. We found no sound measured energy of a peroxide of In, Ga or Zn. In crystals, the enthalpies of making Li₂O₂, SrO₂ and BaO₂ from their metals' oxides and O₂ were compared with measured ones, at 298 K and with r²SCAN's harmonic modes. HSE06's were too high by 0.29 eV for each added O (a root mean square; 49% of their size), which misses our bar of 0.2 eV, DD-PBE0's by 49%, HISS's by 41% and r²SCAN's by 27%. HSE06's changes between metals were off by 17% of the measured changes, within our bar of 50%. In crystalline β-Ga₂O₃ a spin resonance is put down to a hole that traps itself on one O, though that is disputed. r²SCAN's search found none there, which is a miss. HSE06's direct relaxation was added after that, and so doesn't count, but traps one, with its level 0.14 eV (3% of the gap) over the valence edge. HSE06's gap of amorphous InGaZnO₄ is 21% under measured ones, and DD-PBE0's and HISS's are 8 to 9% over.", "cell": {"atoms": "In18 Ga36 Zn18 O99", "side_Å": 12.86, "film's_density_g/cm³": 5.66}, "site": "cell 1, site 123, an O that was chosen for having the largest share of its cell's highest filled level in r²SCAN", "that_O_in_the_perfect_film": {"its_metals_(and_how_many_O_each_has)": "Ga at 1.88 Å (4 O), Zn at 1.95 Å (5 O), Zn at 2.00 Å (5 O), Zn at 2.08 Å (4 O)", "Bader_charge_e": -1.3, "electron's_potential_energy_over_the_mean_at_O_eV": 0.25, "atoms_within_3.5_Å_of_it_xyz": "O 0.00 0.00 0.00; Ga -0.33 0.94 -1.59; Zn -1.36 -0.46 1.32; Zn 0.62 -1.77 -0.71; Zn 1.07 1.28 1.25; O 1.15 -0.08 -2.24; O -0.35 0.91 2.43; O -0.97 -2.70 0.42; O 2.37 1.90 -0.01; O -1.76 0.30 -2.53; O -3.09 -0.17 0.49; O -0.11 2.76 -1.49; Zn 2.82 0.81 -1.57; O 2.32 -2.58 -0.20; O -0.51 -2.66 -2.20"}, "cell's_gap_eV": {"r²SCAN": 1.49, "HSE06": 2.67, "DD-PBE0": 3.74, "HISS": 3.58, "HSE06, relaxed": 2.74}, "calculated_static_permittivity_in_the_correction": 12.2, "charges": [{"charge": "+2", "starting_structures": "57, of which 7 shared their charge with a band, or had no bond to hold it", "it_is": "a peroxide ion", "bonds": ["O–O at 1.480 Å"], "its_anions": [{"atom": "O", "its_metals_(and_how_many_O_each_has)": "Ga at 1.91 Å (4 O), Zn at 2.07 Å (4 O)", "Bader_charge_e": -0.71}, {"atom": "O", "its_metals_(and_how_many_O_each_has)": "Zn at 2.01 Å (4 O), In at 2.20 Å (6 O)", "Bader_charge_e": -0.7}], "from_the_chosen_site_Å": 4.95, "film's_change": {"furthest_move": "O by 1.43 Å", "move_over_0.5_Å": "8 O, 1 Ga and 1 Zn", "bonds_broken": "5 Ga–O and 6 Zn–O", "bonds_made": "1 Ga–O and 3 Zn–O"}, "atoms_within_3.5_Å_xyz": "O -0.70 -0.10 0.23; O 0.70 0.10 -0.23; Ga -0.77 0.44 2.06; Zn -1.44 -1.41 -1.18; Zn 1.72 1.83 -0.15; In 1.68 -1.79 -0.78; O -0.16 -2.72 -0.72; O 0.90 0.10 2.70; O -1.52 2.14 1.86; O -1.67 -0.27 -2.74; O 1.07 -0.82 -2.95; O -1.99 2.53 -0.90; Ga -1.91 1.49 -2.36; Ga 1.39 1.04 -3.01", "its_own_atoms'_wavenumbers_cm⁻¹": [876, 557, 458, 269, 224, 185], "formation_energy_eV": {"r²SCAN": 3.05, "HSE06": 3.34, "DD-PBE0": 4.23, "HISS": 4.02, "HSE06, relaxed": 3.4}, "of_which_the_images'_correction_in_r²SCAN_eV": 0.33}, {"charge": "+1", "starting_structures": "11, of which 10 spread the hole over many atoms", "atoms_with_at_least_0.1_of_the_hole's_spin": [{"atom": "O", "its_metals_(and_how_many_O_each_has)": "Ga at 1.85 Å (5 O), Zn at 1.91 Å (5 O), Zn at 1.91 Å (4 O)", "Bader_charge_e": -1.12, "spin": 0.28}, {"atom": "O", "its_metals_(and_how_many_O_each_has)": "Zn at 1.93 Å (5 O), Ga at 2.01 Å (6 O), In at 2.16 Å (5 O), Ga at 2.32 Å (5 O)", "Bader_charge_e": -1.2, "spin": 0.18, "from_the_first_Å": 2.48}, {"atom": "Zn", "Bader_charge_e": 1.4, "spin": 0.11, "from_the_first_Å": 1.91}], "from_the_chosen_site_Å": 2.98, "film's_change": {"furthest_move": "O by 1.02 Å", "move_over_0.5_Å": "4 O, 1 Ga and 1 Zn", "bonds_broken": "3 Ga–O and 3 Zn–O", "bonds_made": "1 Ga–O and 3 Zn–O"}, "atoms_within_3.5_Å_xyz": "O 0.00 0.00 0.00; Ga 1.23 1.10 0.84; Zn -1.63 -0.09 0.99; Zn 0.23 -0.73 -1.75; O -0.46 0.62 2.36; O 2.42 0.92 -0.66; O -2.59 1.00 -0.72; O 1.64 -1.96 -1.39; O -2.56 -1.63 0.10; O 0.46 2.80 1.13; O -1.52 -1.48 -2.32; O 1.62 -2.24 1.58; Zn -1.54 2.80 -0.44; Ga -2.96 -0.65 -1.48; O 0.11 0.40 -3.36; Ga 1.36 -3.17 -0.07; O 2.59 0.85 2.14", "formation_energy_eV": {"r²SCAN": 1.77, "HSE06": 2.45, "DD-PBE0": 2.99, "HISS": 2.99, "HSE06, relaxed": 2.35}, "of_which_the_images'_correction_in_r²SCAN_eV": 0.09, "the_hole_as_it_relaxed_in_HSE06_directly,_with_that_method's_lengths_and_spins": {"atoms_with_at_least_0.1_of_the_hole's_spin": [{"atom": "O", "its_metals_(and_how_many_O_each_has)": "Zn at 1.86 Å (4 O), Ga at 1.89 Å (5 O), Zn at 2.11 Å (5 O), Zn at 2.20 Å (5 O)", "spin": 0.23}, {"atom": "O", "its_metals_(and_how_many_O_each_has)": "Zn at 1.94 Å (4 O), Ga at 2.05 Å (5 O), In at 2.19 Å (5 O), Ga at 2.20 Å (5 O)", "spin": 0.23, "from_the_first_Å": 2.86}, {"atom": "Zn", "spin": 0.15, "from_the_first_Å": 1.86}, {"atom": "O", "its_metals_(and_how_many_O_each_has)": "Ga at 1.91 Å (4 O), Zn at 1.95 Å (4 O), Zn at 1.99 Å (5 O), Zn at 2.10 Å (5 O)", "spin": 0.13, "from_the_first_Å": 2.54}], "from_the_chosen_site_Å": 2.62, "from_the_other_charges'_forms_Å": {"+2": 5.7}, "film's_change": {"furthest_move": "O by 0.32 Å", "bonds_broken": "1 Zn–O"}, "formation_energy_eV": {"HSE06, relaxed": 2.37}, "notes": ["Here, the program warns of unconfirmed_state in relaxed HSE06."]}}], "between_the_charges'_forms_in_r²SCAN_Å": {"+2 and +1": 2.1}, "levels_from_the_conduction_edge_eV": {"(+2/0)": {"r²SCAN": -1.53, "HSE06": -1.67, "DD-PBE0": -2.11, "HISS": -2.01, "HSE06, relaxed": -1.7}, "(+2/+1)": {"r²SCAN": -1.28, "HSE06": -0.89, "DD-PBE0": -1.24, "HISS": -1.03, "HSE06, relaxed": -1.05}, "(+1/0)": {"r²SCAN": -1.77, "HSE06": -2.45, "DD-PBE0": -2.99, "HISS": -2.99, "HSE06, relaxed": -2.35}}, "those_levels_over_the_valence_edge_eV": {"(+2/0)": {"r²SCAN": -0.03, "HSE06": 1.0, "DD-PBE0": 1.63, "HISS": 1.57, "HSE06, relaxed": 1.04}, "(+2/+1)": {"r²SCAN": 0.21, "HSE06": 1.79, "DD-PBE0": 2.5, "HISS": 2.56, "HSE06, relaxed": 1.69}, "(+1/0)": {"r²SCAN": -0.27, "HSE06": 0.22, "DD-PBE0": 0.76, "HISS": 0.59, "HSE06, relaxed": 0.39}}, "correlation_energy_U,_the_second_electron's_level_less_the_first's_eV": {"r²SCAN": -0.48, "HSE06": -1.57, "DD-PBE0": -1.74, "HISS": -1.97, "HSE06, relaxed": -1.3}, "notes": ["At charge +1, the film doesn't go back once the defect is undone, but in r²SCAN stays 0.19 eV over where it began.", "At charge +1, r²SCAN's search also reached a form that is 0.19 eV lower, but isn't counted, as it spreads its hole over many atoms.", "In r²SCAN the level (+2/0) is under the valence edge, so that charge's holes would rather be in the band.", "In r²SCAN the level (+1/0) is under the valence edge, so that charge's holes would rather be in the band."], "note_on_the_runs": "A run of rough relaxations has up to four, with the time of all and the steps of the longest.", "run_times": ["rough r²SCAN relaxations of a search, in our DFT code, 35 runs (171 atoms): 105 to 1,841 s each on 4 vCPUs (AMD EPYC, Intel Xeon).", "relaxations with a learned potential, and not DFT (171 atoms): 7 s on one shared H100.", "r²SCAN relaxation and single point, in our DFT code, 4 runs (171 atoms): 193 to 1,207 s each on 8 vCPUs (AMD EPYC, Intel Xeon).", "single points in HSE06, DD-PBE0, HISS, with the search for lower states, in our DFT code, 2 runs (171 atoms): 49 to 150 s each on one H100.", "HSE06 relaxation and single point, in our DFT code, 3 runs (171 atoms): 35 to 92 s each on one H100.", "r²SCAN force constants by finite differences, in our DFT code, 2 runs (171 atoms): 362 to 442 s each on 8 vCPUs (AMD EPYC, Intel Xeon).", "r²SCAN relaxation and single point, in our DFT code (171 atoms): 17 s on one H200.", "rough r²SCAN relaxations of a search, in our DFT code (171 atoms): 63 s on 8 vCPUs (AMD EPYC).", "single points in HSE06, DD-PBE0, HISS, with the search for lower states, in our DFT code (171 atoms): 40 s on one H200.", "HSE06 relaxation and single point, in our DFT code (171 atoms): 20 s on one H200.", "single points in r²SCAN, HSE06, DD-PBE0, HISS, with the search for lower states, in our DFT code (171 atoms): 133 s on one H200.", "single points in HSE06, with the search for lower states, in our DFT code (171 atoms): 36 s on one H200."]}